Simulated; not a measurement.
{"compound": "Al2(NHtBu)2(NMe2)4", "formula": "C16H44Al2N6", "g_per_mol": 374.5, "ligands_with_charges_guessed_from_their_bond_lengths": {"NHtBu": "CC(C)(C)[NH-], bound by 1 N to 2 metal atoms", "NMe2": "C[N-]C, bound by 1 N"}, "crystal": "The start is a measured structure (at 180 K, Hansmann et al., 2011, doi:10.1039/c1sc00154j; COD 1515603). As it's used here, it's in P2_1/c and is made of molecules, with 2 C16H44Al2N6 in a primitive cell.", "method": "Plane-wave PAW DFT in VASP 6.6.1, at 520 eV, without spin–orbit coupling. rev-vdW-DF2 relaxed the crystal, with its cell and in its starting symmetry unless a mode at Γ proved clearly unstable, and the free molecule. r²SCAN-D4, r²SCAN+rVV10 and, in all but the dearest crystals, PBE0-D4 are single points on those structures. The compound is taken to stay this crystal and to evaporate whole: melting, other crystal forms, the loss of a ligand and decomposition weren't calculated, so a value doesn't show that it can be sublimed. Each molecule is in a cube that keeps it over 9 Å from its images, with a dipole correction. The crystal's k-mesh is 2×2×1 for its energies, in a primitive cell of 8.6×9.3×15.5 Å, and repeats over at least 10.5 Å for its relaxation. PBE0's exact exchange is cut off at 7 Å in both phases. No other size of molecule was tried in the vapour. Every method shares rev-vdW-DF2's harmonic vibrations. The crystal has no thermal expansion or disorder, which overstates the entropy of sublimation and the pressure. The gas is ideal, with one conformer and any mirror image. Above its melting point the real pressure is the liquid's, which is lower. The vibrations come from finite differences, of 0.007 Å in the gas and 0.007 Å in the crystal, in a cell of 408 atoms at one k-point, with Phonopy and no dipole–dipole correction. Imaginary modes count as real, and none as under 8 cm⁻¹. By our own approximation, each group that can turn has a weak further spring, so that its entropy tends to a free rotor's and doesn't grow without limit.", "known_errors": ["In a check against measurements, rev-vdW-DF2 met our marks for enthalpies and temperatures, but missed our mark for changes between like compounds. They're mostly halides, carbonyls, cyclopentadienyls and β-diketonates, with no amide or alkoxide. Some vibrations, single points and gases' shapes were redone after its first scores.", "On 69 measured crystals the enthalpy's mean error was 13% in rev-vdW-DF2, 13% in r²SCAN-D4, 19% in r²SCAN+rVV10 and 11% in PBE0-D4, with biases of +8%, +3%, +17% and +3%. Part of that is the measurements', as two of one compound differ by 13% on average, in the 39 that have several. In rev-vdW-DF2 the change between 92 like pairs was off by 14 kJ/mol (81% of its mean size), with the right sign in 40 of the 53 changes of 10 kJ/mol or more.", "On 29, the kelvins at which a measured pressure is reached were off by 8%, 12%, 8% and 12%, in that order of methods, and the pressures by a mean 1.0, 1.6, 1.0 and 1.7 powers of ten. For the 16 metal-organics, hypothetical packings included, log10 of the calculated pressure over the measured one averaged +1.2, +1.9, +0.1 and +2.4, and 9 M(acac)3's entropies of sublimation were 12 to 20% too high, which r²SCAN+rVV10's high enthalpies offset.", "Hypothetical packings were off by 24% in 25 enthalpies and 15% in 6 temperatures, in rev-vdW-DF2. The worst temperature, ZrBr4's, was off by -44%.", "A second DFT program, our DFT code, repeated 44 early crystals' static energies on the same structures. It differed by a mean 1.5% in r²SCAN+rVV10, but was always lower in rev-vdW-DF2: by 4 to 7% for compounds with carbon, and by up to 18% for halides.", "In small crystals, 680 eV (six tested) or finer grids (five) moved the static energies by 0.6% at most. Another 3 Å on the least vacuum and the mesh's least repeat (eleven) moved them by up to 0.3%, or 2% in SbI3. A larger cell for the vibrations moved six crystals' entropies by up to 1.6%, and their lowest optical modes by up to 7%, but in 39 whose first cell had forces of over 0.04 eV/Å it moved the entropy by up to 6%, and in 17 of those a low mode by 10 to 58%. ", "For a random 30 early molecules of over 35 atoms, a longer search of the gas's shapes, from another seed, gained at most 0.6 kJ/mol (0.3% of the static energy). "], "spin": {"net_unpaired_electrons": "0", "about": "No other spin of the crystal's own molecule was calculated. The monomer's spin was chosen separately."}, "sublimation": [{"change": "Al2(NHtBu)2(NMe2)4, crystal → Al2(NHtBu)2(NMe2)4, gas", "static_energy_kJ_per_mol": {"rev-vdW-DF2": 135.4, "r²SCAN-D4": 120.4, "r²SCAN+rVV10": 141.4, "PBE0-D4": 107.4, "range": "34.0 kJ/mol, 27% of their mean size"}, "enthalpy_at_298_K_kJ_per_mol": {"rev-vdW-DF2": 132.5, "r²SCAN-D4": 117.5, "r²SCAN+rVV10": 138.5, "PBE0-D4": 104.5, "range": "34.0 kJ/mol, 28% of their mean size"}, "entropy_at_298_K_and_1_bar_J_per_mol_K": 244, "zero_point_change_kJ_per_mol": -2.4}, {"change": "1/2 Al2(NHtBu)2(NMe2)4, crystal → AlC8H22N3 (the monomer), gas", "static_energy_kJ_per_mol": {"rev-vdW-DF2": 186.7, "r²SCAN-D4": 186.8, "r²SCAN+rVV10": 199.0, "PBE0-D4": 181.0, "range": "18.0 kJ/mol, 10% of their mean size"}, "enthalpy_at_298_K_kJ_per_mol": {"rev-vdW-DF2": 183.4, "r²SCAN-D4": 183.5, "r²SCAN+rVV10": 195.7, "PBE0-D4": 177.7, "range": "18.0 kJ/mol, 10% of their mean size"}, "entropy_at_298_K_and_1_bar_J_per_mol_K": 246, "zero_point_change_kJ_per_mol": -4.1}], "vapour_pressure_over_the_crystal": {"°C": [25, 125, 175, 225], "log10_Pa": {"r²SCAN-D4": [-2.9, 2.3, 4.0, 5.3], "r²SCAN+rVV10": [-6.5, -0.5, 1.5, 3.1], "PBE0-D4": [-0.6, 4.0, 6.7]}, "K_at_which_it_is_133_Pa_(1_Torr)": {"rev-vdW-DF2": 445, "r²SCAN-D4": 394, "r²SCAN+rVV10": 465, "PBE0-D4": 350, "range": "115 K, 28% of their mean size"}, "share_of_the_molecules_there": {"Al2(NHtBu)2(NMe2)4": {"rev-vdW-DF2": 1.0, "r²SCAN-D4": 1.0, "r²SCAN+rVV10": 1.0, "PBE0-D4": 1.0}, "AlC8H22N3 (the monomer)": {"rev-vdW-DF2": 1.4e-06, "r²SCAN-D4": 2.2e-09, "r²SCAN+rVV10": 4.9e-07, "PBE0-D4": 1.4e-11}}}, "parts_of_the_first_static_energy_kJ_per_mol": {"parting_the_rigid_molecules_in_rev-vdW-DF2": 136.8, "their_relaxing_in_the_gas_in_rev-vdW-DF2": -1.4, "the_D4_term_of_r²SCAN-D4": 82.9, "the_D4_term_of_PBE0-D4": 127.3}, "in_rev-vdW-DF2": {"mean_bonds_Å": {"measured": {"Al–N": 1.881}, "relaxed_crystal": {"Al–N": 1.894}, "gas": {"Al–N": 1.892}}, "crystal": {"density_g_per_cm3": 1.117, "short_contacts_between_molecules_Å": {"H···H": 2.06, "C···H": 2.81, "C···C": 3.65}, "lowest_optical_modes_at_Γ_cm-1": "22 45 45 47 55 55 58 58 59 63 65 68", "space_group": "P2_1/c", "hall_symbol": "-P 2ybc", "cell_Å_and_degrees": [8.595, 15.509, 9.524, 90.0, 118.719, 90.0], "fractional_sites": "Al 0.3996 0.9769 0.8339; N 0.2571 0.8826 0.7610; N 0.3992 0.0384 0.6710; N 0.6470 0.9661 0.0050; C 0.2422 0.8336 0.6252; C 0.1694 0.8374 0.8362; C 0.2339 0.0556 0.5264; C 0.5415 0.0889 0.6723; C 0.6654 0.8134 0.0876; C 0.7561 0.8567 0.8837; C 0.9423 0.9008 0.1701; C 0.7524 0.8841 0.0367; H 0.3066 0.7691 0.6609; H 0.3042 0.8684 0.5639; H 0.1010 0.8216 0.5356; H 0.0258 0.8280 0.7519; H 0.1790 0.8723 0.9411; H 0.2263 0.7720 0.8789; H 0.1905 0.1241 0.5180; H 0.1265 0.0145 0.5207; H 0.2459 0.0427 0.4171; H 0.5549 0.0764 0.5636; H 0.6709 0.0739 0.7766; H 0.5202 0.1597 0.6748; H 0.6620 0.8318 0.1978; H 0.7407 0.7529 0.1099; H 0.5285 0.8014 0.9925; H 0.6212 0.8436 0.7858; H 0.8359 0.7977 0.9049; H 0.8152 0.9076 0.8431; H 0.0041 0.9535 0.1359; H 0.0252 0.8427 0.1938; H 0.9442 0.9197 0.2824; H 0.7162 0.0111 0.9769"}, "gas": {"Al2(NHtBu)2(NMe2)4": {"search": "The learned potential OrbMol-v2 relaxed 40 shaken starts, with any groups turned, and no other isomer tried. DFT relaxed the shape that it has in the crystal's start, and the potential's lowest. They ended within 0.3 kJ/mol.", "ligand_atoms_at_bonding_distance": "Al has 4 N (×2)", "dipole_D": 0.0, "symmetry_within_0.3_Å": {"symmetry_number": 2}, "lowest_modes_cm-1": "19 43 54 62 65 68 78 80 88 88 94 96", "structure_Å": "Al -0.094 1.103 -0.911; Al 0.094 -1.103 0.911; N 1.227 1.585 -2.060; N -1.549 2.181 -1.051; N -1.227 -1.585 2.060; N 1.549 -2.181 1.051; N 0.308 0.852 1.000; N -0.308 -0.852 -1.000; C 1.503 2.986 -2.322; C 2.197 0.740 -2.720; C -1.986 2.666 -2.349; C -2.480 2.573 -0.017; C -1.503 -2.986 2.322; C -2.197 -0.740 2.720; C 1.986 -2.666 2.349; C 2.480 -2.573 0.017; C 2.774 1.096 1.040; C 1.288 3.047 1.581; C 1.453 1.117 3.176; C -2.774 -1.096 -1.040; C -1.288 -3.047 -1.581; C -1.453 -1.117 -3.176; C 1.460 1.528 1.698; C -1.460 -1.528 -1.698; H 2.501 3.300 -1.938; H 0.743 3.629 -1.849; H 1.500 3.208 -3.411; H 2.205 0.904 -3.819; H 1.990 -0.331 -2.557; H 3.237 0.925 -2.365; H -2.975 2.248 -2.645; H -1.258 2.399 -3.131; H -2.096 3.772 -2.356; H -2.596 3.677 0.034; H -2.153 2.238 0.981; H -3.500 2.155 -0.179; H -2.501 -3.300 1.938; H -0.743 -3.629 1.849; H -1.500 -3.208 3.411; H -2.205 -0.904 3.819; H -1.990 0.331 2.557; H -3.237 -0.925 2.365; H 2.975 -2.248 2.645; H 1.258 -2.399 3.131; H 2.096 -3.772 2.356; H 2.596 -3.677 -0.034; H 2.153 -2.238 -0.981; H 3.500 -2.155 0.179; H 2.903 0.005 1.114; H 3.622 1.584 1.543; H 2.785 1.381 -0.023; H 1.291 3.363 0.526; H 2.107 3.572 2.098; H 0.336 3.373 2.034; H 0.504 1.404 3.660; H 2.274 1.609 3.720; H 1.576 0.028 3.282; H -2.903 -0.005 -1.114; H -3.622 -1.584 -1.543; H -2.785 -1.381 0.023; H -1.291 -3.363 -0.526; H -2.107 -3.572 -2.098; H -0.336 -3.373 -2.034; H -0.504 -1.404 -3.660; H -2.274 -1.609 -3.720; H -1.576 -0.028 -3.282; H -0.532 1.189 1.494; H 0.532 -1.189 -1.494"}, "AlC8H22N3 (the monomer)": {"search": "The learned potential OrbMol-v2 relaxed 40 shaken starts, with its groups turned and its ligands swung about the metal. DFT relaxed the shape that it has in the crystal's start, and the potential's lowest. They ended within 0.3 kJ/mol.", "net_unpaired_electrons": 0, "ligand_atoms_at_bonding_distance": "Al has 3 N", "dipole_D": 0.44, "symmetry_within_0.3_Å": {"symmetry_number": 1, "is_chiral": true}, "lowest_modes_cm-1": "39 46 55 76 101 107 122 163 183 204 221 246", "structure_Å": "Al -0.399 -0.247 -0.440; N -1.476 -1.024 0.760; N -0.478 -0.800 -2.141; N 0.726 1.094 -0.070; C -1.881 -2.417 0.689; C -2.024 -0.361 1.929; C 0.600 -0.627 -3.100; C -1.633 -1.451 -2.735; C 1.641 0.256 2.044; C 2.956 1.835 0.618; C 0.925 2.655 1.841; C 1.544 1.457 1.097; H 0.873 1.765 -0.827; H -1.442 -2.910 -0.191; H -2.984 -2.525 0.624; H -1.554 -2.981 1.588; H -3.133 -0.398 1.933; H -1.727 0.698 1.956; H -1.683 -0.834 2.875; H 0.941 -1.601 -3.510; H 1.466 -0.140 -2.628; H 0.285 -0.006 -3.964; H -2.452 -1.537 -2.006; H -1.391 -2.471 -3.100; H -2.016 -0.879 -3.606; H 0.648 -0.053 2.402; H 2.255 0.506 2.923; H 2.107 -0.602 1.533; H 3.421 0.986 0.093; H 3.601 2.122 1.464; H 2.912 2.689 -0.078; H 1.541 2.958 2.703; H -0.083 2.403 2.205; H 0.834 3.520 1.164"}}}, "run_times": ["r²SCAN single point on a molecule, to choose its spin, in VASP (68 atoms): 56 s on 32 vCPUs (AMD EPYC).", "rev-vdW-DF2 relaxation of a crystal and its cell in VASP (136 atoms): 624 s on 16 vCPUs (AMD EPYC).", "rev-vdW-DF2 force constants of a crystal by finite differences in VASP, 21 runs (408 atoms): 1,783 to 4,161 s each on 32 vCPUs (AMD EPYC, Intel Xeon).", "phonons and free energies from the force constants, in Phonopy (136 atoms): 6 s on 4 vCPUs (Intel Xeon).", "single points on a crystal, up to r²SCAN+rVV10, in VASP (136 atoms): 652 s on 16 vCPUs (AMD EPYC).", "single points on a crystal, up to PBE0, in VASP (136 atoms): 1,470 s on 16 vCPUs (Intel Xeon).", "rev-vdW-DF2 single point on a molecule in its crystal's shape, in VASP (68 atoms): 103 s on 32 vCPUs (AMD EPYC).", "a search of a molecule's shapes, with the learned potential OrbMol-v2, 3 runs (34 to 68 atoms): 113 to 294 s each on 8 vCPUs (AMD EPYC, Intel Xeon).", "rev-vdW-DF2 relaxation of a molecule in VASP, 2 runs (68 atoms): 234 to 363 s each on 32 vCPUs (AMD EPYC).", "rev-vdW-DF2 force constants of a molecule by finite differences in VASP, 5 runs (68 atoms): 778 to 1,617 s each on 32 vCPUs (AMD EPYC, Intel Xeon).", "single points on a molecule, up to r²SCAN+rVV10, in VASP (68 atoms): 378 s on 32 vCPUs (AMD EPYC).", "single points on a molecule, up to PBE0, in VASP (68 atoms): 190 s on 32 vCPUs (AMD EPYC).", "r²SCAN single point on a molecule, to choose its spin, in VASP (34 atoms): 49 s on 16 vCPUs (AMD EPYC).", "rev-vdW-DF2 relaxation of a molecule in VASP, 2 runs (34 atoms): 367 to 865 s each on 16 vCPUs (AMD EPYC).", "rev-vdW-DF2 force constants of a molecule by finite differences in VASP, 4 runs (34 atoms): 1,443 to 2,204 s each on 16 vCPUs (AMD EPYC, Intel Xeon).", "single points on a molecule, up to r²SCAN+rVV10, in VASP (34 atoms): 227 s on 16 vCPUs (AMD EPYC).", "single points on a molecule, up to PBE0, in VASP (34 atoms): 117 s on 16 vCPUs (Intel Xeon)."]}